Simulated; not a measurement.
{"formula": "CaY2O4", "space_group": "Fd-3m", "property": "vacancy", "of": {"defect": "Y vacancy", "charge": 0}, "method": {"name": "r²SCAN supercell, relaxed in a fixed cell", "program": "dft", "known_error": "In 25 pure metals the vacancy's energy was 0.3 eV from the measured one on average and up to 1.1 eV off, and five vacancies other than O's in compounds with a gap were 0.2 to 1.1 eV too low; no alloy or metallic compound was checked, and of magnetic compounds only two oxides, whose O vacancies were 0.3 and 0.9 eV too high."}, "notes": ["It is in a supercell of 84 atoms that repeats every 11.8 Å.", "In the compound the chemical potential of Y is at most its element's, and wherever it is lower, the vacancy costs less by as much.", "Only the neutral defect was calculated, though in a crystal with a gap a charged one may cost less.", "The remaining notes are on the crystal's structure and ground state.", "The gap in r²SCAN is typically 20 to 30% too narrow, by our tests."], "caution": "Some of these results are doubtful; see the notes after them.", "structure": {"origin_choice": 2, "cell": {"a": 9.6}, "sites": [["Ca", "8a", 0.125, 0.125, 0.125], ["Y", "16d", 0.5, 0.5, 0.5], ["O", "32e", 0.263, 0.263, 0.263]], "relaxed_in": "r²SCAN", "starting_structure": "a calculated one from the Materials Project"}, "values": {"formation_energy_with_its_atom_put_in_its_element_eV": 13.91, "the_same_with_no_atom_moved_eV": 15.25, "element_as": "hcp Y (space group P6_3/mmc, ferromagnetic in r²SCAN, unlike the real metal; the moments lower that metal by about 40 meV per Y atom)", "change_of_net_moment_muB": 1.0}, "ground_state": {"method": "r²SCAN", "program": "dft", "energy_above_hull_meV_per_atom": 57, "magnetic_order": "none"}, "notes_on_the_results": {"notes": ["Relaxing moves the nearest atoms: 6 O by between 0.28 Å inwards and 0.38 Å outwards. That counts only the distance from the site, and the whole move is up to 1.10 Å. The distances that shorten by 0.4 Å or more, to under 3.6 Å, are 1 O–O from 3.40 to 1.33 Å, 2 Ca–O from 4.02 to 3.15 Å, 2 O–Y from 4.23 to 3.43 Å and 2 O–O from 3.75 to 3.23 Å.", "The crystal's gap in r²SCAN is 4.80 eV, and the vacancy leaves 2.0 electrons in it, about 0.3 eV above the valence band, and 1.0 empty states in it, about 1.1 eV above the valence band, and 2.0 empty states in it, about 4.3 eV above the valence band. Further filled levels lie up to about 0.2 eV above the valence band.", "Many real oxides, nitrides and halides trap a hole on one or two anions beside a cation's vacancy, and a functional without exact exchange tends to spread it. So such a vacancy's empty levels may lie much deeper in the gap, and nothing here shows that it is a shallow acceptor.", "A learned potential (PET-OMat) gave DFT its first guess. It also pushed the atoms around this vacancy to look for other minima, and the lowest that it reached in that way led DFT to the form that counts. Such a search can miss a still lower one. Three further starting structures for DFT had a new bond between two of the vacancy's anions, or one anion moved into the empty site. Those gave no clearly lower form. Also relaxed: the same site from a starting structure with an anion in the empty site, 0.24 eV higher (its largest move is O's 2.04 Å, its shortest new contact is O–O at 1.38 Å and its highest filled level lies about 0.4 eV above the valence band); the same site from its first guess, 0.30 eV higher (its largest move is O's 0.33 Å); the same site from a starting structure with bonded anions, 0.71 eV higher (its largest move is O's 0.93 Å, its shortest new contact is O–O at 1.35 Å and its highest filled level lies about 0.4 eV above the valence band)."]}, "run_times": {"this_property": ["The learned potential PET-OMat, relaxations of a supercell with a vacancy (83 atoms, 1 defect position): 65 s on 16 vCPUs (AMD EPYC).", "r²SCAN relaxation in a fixed cell, 13 runs (5 k-points): from 15 s (83 atoms, 4 steps) to 2.0 min (83 atoms, spin-polarised, 12 steps) on 16 vCPUs (AMD EPYC), summing to 13 min.", "r²SCAN single point, 18 runs (83 atoms, spin-polarised): from 24 s (5 k-points) to 77 s (16 k-points) on 16 vCPUs (AMD EPYC), summing to 13 min.", "r²SCAN single point, 2 runs (14 atoms): 7 s (30 k-points) and 8 s (96 k-points) on 4 vCPUs (AMD EPYC).", "Together these used 7.3 vCPU-hours.", "Its runs, timed or not, include those on the perfect crystal, but not any shared ones behind its element's energy."]}}